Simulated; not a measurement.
{"formula": "CrVF6", "space_group": "R-3", "property": "electronic permittivity and Born charges", "method": {"name": "HSE06 perturbation theory, with the ions held, on the structure from r²SCAN+U (U = 1 eV on Cr and 1 eV on V), in its magnetic order", "program": "dft", "known_error": "In our tests of HSE06 on 15 magnetic insulators, beside four in which it gave no value or didn't finish, the electronic permittivity was typically 6% from the measured one, and no crystal's mean error was much over 10%, except in two compounds of Eu, whose values were 20 and 51% too high."}, "notes": ["The indices and the reflectance, at normal incidence, hold well below the gap and above the vibrations, and the polarisability is by Clausius and Mossotti's relation. A single permittivity is a mean over directions, and the single index and the reflectance follow from the mean electronic permittivity. The principal indices are listed lowest first, and the birefringence is their spread.", "Tensors have x along a and y in the plane of a and b, and a Born tensor is that of the atom at its site's listed position, with a row for each direction of the field.", "The structure's stability wasn't tested in HSE06.", "The remaining notes are on the crystal's structure and ground state.", "In our tests on five chlorides and bromides, the gap in r²SCAN with a U was up to 1.5 eV too narrow. We have tested no fluoride, whose gap may be several eV too narrow.", "r²SCAN+U can choose the wrong magnetic order, or give one to a crystal that really has none."], "structure": {"cell": {"a": 4.985, "c": 13.385}, "sites": [["Cr", "3a", 0, 0, 0], ["V", "3b", 0, 0, 0.5], ["F", "18f", 0.002, 0.3743, 0.749]], "relaxed_in": "r²SCAN+U (U = 1 eV on Cr and 1 eV on V)", "starting_structure": "a calculated one from the Alexandria database"}, "values": {"electronic_permittivity": 2.57, "refractive_index": 1.6, "principal_refractive_indices": [1.596, 1.596, 1.62], "birefringence": 0.023, "reflectance_below_the_gap": 0.054, "electronic_polarisability_Å3_per_formula_unit": 7.88, "electronic_permittivity_tensor": [[2.55, 0, 0], [0, 2.55, 0], [0, 0, 2.62]], "born_charges_e": [{"site": "Cr", "mean": 3.48, "tensor": [[3.41, 0.39, 0], [-0.39, 3.41, 0], [0, 0, 3.62]]}, {"site": "V", "mean": 3.65, "tensor": [[3.54, -0.5, 0], [0.5, 3.54, 0], [0, 0, 3.86]]}, {"site": "F", "mean": -1.19, "tensor": [[-1.44, -0.43, 0.74], [-0.46, -0.87, 0.43], [0.76, 0.41, -1.25]]}]}, "ground_state": {"method": "r²SCAN+U", "program": "dft", "energy_above_hull_meV_per_atom": 0, "magnetic_order": "ferromagnetic"}, "run_times": {"this_property": ["HSE06 single point (8 atoms, 4×4×4 k-mesh, spin-polarised): 43 s on 16 vCPUs (AMD EPYC).", "HSE06 DFPT permittivity and Born charges with their ground state (8 atoms, 4×4×4 k-mesh, further k-points of its own for the field's response, spin-polarised): 97 s on 16 vCPUs (AMD EPYC).", "Together these used 37 vCPU-minutes."]}}